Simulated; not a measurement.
{"material": "ScNi2In", "structure_type": "space group Fm-3m", "space_group": "Fm-3m (225)", "method": "Plane-wave PAW DFT, on a perfect, fully ordered crystal. r²SCAN, PBEsol and RPBE each relaxed it at 0 K within its space group, and searched its primitive cell for a lower electronic or magnetic state. Each keeps its own lattice. The main method is r²SCAN, whose lattice and moments any further method takes, with no such search. Spin–orbit coupling is left out unless it's named. Each film or square line is a flawless single crystal at 295 K, with the bulk's bands, and with walls that are assumed to scatter every electron diffusely. Grain boundaries, liners, surface states and confinement are left out, so the narrowest widths only show that model's limit. It's solved in the relaxation-time approximation, in which each state takes the transport time of the nearest patch of the Fermi surface in the bulk's full Boltzmann solution for scattering by phonons. A mean is over 192 evenly spread orientations, as for long grains in series.", "lab_check": "This model passed its lab check on elemental metals' films. With diffuse faces the main method differed from 16 measured rises in resistivity of thin single-crystal films, of 6 elemental metals and nearly all from one laboratory, by 39% on average (12 too low), where our limit for passing is 50%, and gave about half of the one magnet's. It differed from 12 less certain values by a factor of 1.5 on average. An earlier study of this model missed a stricter limit on more films. Lines are unchecked. No compound has a firm check.", "conventional_cell_by_method": {"r²SCAN": {"a_A": 6.2221}, "PBEsol": {"a_A": 6.1838}, "RPBE": {"a_A": 6.3487}}, "primitive_cell_in_r²SCAN": {"vectors_A": [[0.0, 3.1111, 3.1111], [3.1111, 0.0, 3.1111], [3.1111, 3.1111, 0.0]], "fractional_sites": [["Sc", 0.0, 0.0, 0.0], ["Ni", 0.25, 0.25, 0.25], ["Ni", 0.75, 0.75, 0.75], ["In", 0.5, 0.5, 0.5]]}, "largest_difference_from_a_fuller_solution_on_the_Cartesian_axes_at_5_to_20_nm_percent": {"r²SCAN": 0.6, "PBEsol": 0.7, "RPBE": 0.5, "r²SCAN with spin–orbit coupling": 0.6}, "widths_nm": [2, 3, 4, 5, 7, 10, 15, 20, 30, 50], "mean_resistivity_uohm_cm": {"r²SCAN": {"bulk": 14.7, "film": [38.5, 30.9, 26.9, 24.5, 21.6, 19.4, 17.8, 16.9, 16.2, 15.5], "line": [63.8, 47.3, 39.0, 34.0, 28.3, 24.0, 20.7, 19.1, 17.6, 16.4]}, "PBEsol": {"bulk": 13.9, "film": [37.3, 29.8, 25.9, 23.5, 20.7, 18.5, 16.9, 16.1, 15.3, 14.7], "line": [62.3, 46.0, 37.8, 32.9, 27.2, 23.0, 19.8, 18.2, 16.7, 15.5]}, "RPBE": {"bulk": 15.2, "film": [39.3, 31.6, 27.6, 25.1, 22.2, 20.0, 18.3, 17.4, 16.6, 16.0], "line": [65.2, 48.4, 39.9, 34.8, 29.0, 24.6, 21.3, 19.6, 18.1, 16.8]}, "r²SCAN with spin–orbit coupling": {"bulk": 14.9, "film": [38.7, 31.0, 27.1, 24.6, 21.8, 19.6, 17.9, 17.1, 16.3, 15.7], "line": [64.0, 47.5, 39.1, 34.1, 28.4, 24.1, 20.9, 19.3, 17.7, 16.5]}}, "least_and_most_of_the_orientations_tried_in_r²SCAN_uohm_cm": {"film": {"5 nm": [20.2, 28.4], "10 nm": [17.6, 21.1], "20 nm": [16.2, 17.6]}, "line": {"5 nm": [25.9, 36.9], "10 nm": [20.5, 25.2], "20 nm": [17.6, 19.6]}}, "by_top_face_in_r²SCAN_uohm_cm": {"(001), with the current along [110]": {"film": {"5 nm": 21.1, "10 nm": 18.0, "20 nm": 16.3}, "line": {"5 nm": 35.7, "10 nm": 24.6, "20 nm": 19.3}}, "(001), with the current at right angles to [110]": {"film": {"5 nm": 21.1, "10 nm": 18.0, "20 nm": 16.3}, "line": {"5 nm": 35.7, "10 nm": 24.6, "20 nm": 19.3}}, "(110), with the current along [1-10]": {"film": {"5 nm": 28.2, "10 nm": 21.1, "20 nm": 17.6}, "line": {"5 nm": 35.7, "10 nm": 24.6, "20 nm": 19.3}}, "(110), with the current at right angles to [1-10]": {"film": {"5 nm": 20.2, "10 nm": 17.6, "20 nm": 16.2}, "line": {"5 nm": 25.9, "10 nm": 20.5, "20 nm": 17.6}}, "(111), with the current along [10-1]": {"film": {"5 nm": 27.3, "10 nm": 20.6, "20 nm": 17.4}, "line": {"5 nm": 36.2, "10 nm": 24.9, "20 nm": 19.5}}, "(111), with the current at right angles to [10-1]": {"film": {"5 nm": 27.3, "10 nm": 20.6, "20 nm": 17.4}, "line": {"5 nm": 34.6, "10 nm": 24.2, "20 nm": 19.2}}}, "mean_resistivity_of_a_10_nm_line": {"range_across_methods_as_percent_of_their_mean": 6.7, "over_copper's_in_the_same_functional": {"r²SCAN": 2.95, "PBEsol": 2.87, "RPBE": 2.83, "r²SCAN with spin–orbit coupling": 2.97}}, "mean_resistivity_of_a_5_nm_line": {"range_across_methods_as_percent_of_their_mean": 5.7, "over_copper's_in_the_same_functional": {"r²SCAN": 2.34, "PBEsol": 2.29, "RPBE": 2.26, "r²SCAN with spin–orbit coupling": 2.35}}, "run_times": ["r²SCAN relaxation of the crystal, with a search for lower electronic states, in the DFT code (4 atoms): 46 s on 32 vCPUs (AMD EPYC 9755).", "PBEsol relaxation of the crystal, with a search for lower electronic states, in the DFT code (4 atoms): 26 s on 32 vCPUs (AMD EPYC 9755).", "RPBE relaxation of the crystal, with a search for lower electronic states, in the DFT code (4 atoms): 65 s on 32 vCPUs (Intel Xeon).", "r²SCAN phonons and phonon-limited resistivity, in the DFT code (4 atoms): 43 s on one H100.", "PBEsol phonons and phonon-limited resistivity, in the DFT code (4 atoms): 41 s on one H100.", "RPBE phonons and phonon-limited resistivity, in the DFT code (4 atoms): 58 s on one H100.", "r²SCAN with spin–orbit coupling phonons and phonon-limited resistivity, in the DFT code (4 atoms): 99 s on one H100."]}